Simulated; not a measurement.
{"formula": "RbSbSe2", "space_group": "P-1", "property": "band gap", "method": {"name": "HSE06, without phonons or spin–orbit coupling, but for the values that name the coupling", "program": "dft", "known_error": "In our tests on 150 semiconductors to which it gave 1 to 4 eV, HSE06 missed the measured gap by 0.3 eV on average, and was up to about 1 eV too narrow in ionic ones."}, "notes": ["HSE06's band edges were sought on its k-mesh, at points where the ground state's bands lie at or near their edges, and where its own levels pointed to a narrower gap. So a place that symmetry doesn't fix is usually taken from those bands, and is only rough.", "The change that spin–orbit coupling makes to the gap is from HSE06 made self-consistent with it.", "Coordinates of k are in the reciprocal axes of the conventional cell."], "values": {"band_gap_eV": 2.19, "gap_type": "indirect", "valence_top_at": "zone-boundary point k = (0.5, 0, 0)", "conduction_bottom_at": "near k = (0.15, −0.49, 0.36)", "least_direct_gap_eV": 2.28, "least_direct_gap_at": "zone-boundary point k = (0.5, 0, 0)", "band_gap_with_spin_orbit_eV": 2.14, "least_direct_gap_with_spin_orbit_eV": 2.23}, "structure": {"cell": {"a": 6.632, "b": 6.69, "c": 12.632, "alpha": 101.14, "beta": 99.34, "gamma": 104.26}, "sites": [["Rb", "2i", 0.173, 0.4386, 0.348], ["Rb", "2i", 0.2152, 0.8919, 0.0784], ["Sb", "2i", 0.2787, 0.9845, 0.5845], ["Sb", "2i", 0.3003, 0.4121, 0.8478], ["Se", "2i", 0.2523, 0.0107, 0.818], ["Se", "2i", 0.2846, 0.3795, 0.6231], ["Se", "2i", 0.2979, 0.4218, 0.0925], ["Se", "2i", 0.3225, 0.9815, 0.3646]], "relaxed_in": "r²SCAN+rVV10", "starting_structure": "a calculated one from the Open Quantum Materials Database"}, "ground_state": {"method": "r²SCAN+rVV10", "program": "dft", "energy_above_hull_meV_per_atom": 0, "band_gap_eV": 1.73, "band_gap_with_spin_orbit_eV": 1.68, "magnetic_order": "none"}, "run_times": {"this_property": ["HSE06 single point with band energies (16 atoms, 24 k-points, bands at 8 k-points): 54 s on 32 vCPUs (Intel Xeon).", "HSE06 single point with band energies (16 atoms, 8 k-points, bands at 3 k-points): 30 s on 16 vCPUs (Intel Xeon).", "HSE06+SOC single point with band energies (16 atoms, 8 k-points, bands at 3 k-points): 3.8 min on 32 vCPUs (Intel Xeon).", "Together these used 2.6 vCPU-hours."]}}